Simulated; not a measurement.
{"formula": "Sn2TeS3", "space_group": "C2/m", "property": "point defect", "of": {"defect": "Sn vacancy", "site": ["Sn", "4i", 0.2509, 0, 0.4963]}, "method": {"name": "HSE06 supercell at one k-point, with the atoms held where r²SCAN+rVV10 left them after a search in PBEsol, and corrected for its size", "program": "VASP 6.6.1, with our DFT code for the band gap and the permittivities, and pydefect 0.10.1 for the correction"}, "notes": ["The remaining notes are on the crystal's structure and ground state.", "Without spin–orbit coupling, a narrow gap in r²SCAN+rVV10 of a compound of Sb, Te, Hg or Tl can be too wide as well as too narrow."], "caution": "Some of these results are doubtful; see the notes after them.", "values": {"host_band_gap_eV": 1.06, "stable_charges": [2, 1, 0], "transition_levels": [{"charges": "+2/+1", "above_valence_band_eV": 0.72, "below_conduction_band_eV": 0.34}, {"charges": "+1/0", "above_valence_band_eV": null, "below_conduction_band_eV": null}]}, "structure": {"cell": {"a": 12.514, "b": 7.539, "c": 9.026, "beta": 133.59}, "sites": [["Sn", "4g", 0, 0.2456, 0], ["Sn", "4i", 0.2509, 0, 0.4963], ["Te", "4i", 0.4339, 0, 0.1658], ["S", "4i", 0.0287, 0, 0.8306], ["S", "8j", 0.2196, 0.2469, 0.6673]], "relaxed_in": "r²SCAN+rVV10", "starting_structure": "a calculated one from the Open Quantum Materials Database"}, "ground_state": {"method": "r²SCAN+rVV10", "program": "our DFT code", "energy_above_hull_meV_per_atom": 40, "magnetic_order": "none"}, "notes_on_the_results": {"notes": ["Charges from +4 to −4 were calculated, in a supercell of 48 atoms whose images lie 11.8 Å apart. There, at one mean-value k-point, away from Γ, VASP relaxed 80 defect structures with PBEsol, and then, with r²SCAN+rVV10, the best at each charge that the defect held. A relaxation stops, often at its first step in the second functional, once it is predicted to gain under 4 meV more in the first or 8 meV in the second, and that gain is counted. One that runs out of steps may have up to 50 meV left. The size correction (after Kumagai and Oba) uses a static permittivity of 8 to 20 by axis. Of two sites it is on the one that is lowest in PBEsol at a charge of −4. Its other charges were started only there, and on another site its levels may differ.", "VASP then ran HSE06 on five of the defect's structures and on the perfect cell, with the atoms held. Those are the states that were stable in r²SCAN or might become so, and the hybrid hasn't tested any other charge. The valence-band top is the perfect cell's highest level, moved by r²SCAN's step from its k-point to the true top, and the gap of 1.1 eV is HSE06's by our DFT code. These values leave out spin–orbit coupling, which hardly changes the ground state's gap.", "A carrier that is widely spread in r²SCAN isn't shown to be localised in the hybrid. In so small a cell its exchange with itself and the size correction then make its level too deep, so that isn't settled.", "A hybrid can put a charge's structures and spins in another order than r²SCAN+rVV10 does, and tends to favour bonds between anions. So any other one that r²SCAN+rVV10 had relaxed was to be repeated too, if by r²SCAN+rVV10's differences of energy it would come within 0.2 eV of being stable in HSE06, within 0.5 eV at a charge that HSE06 hadn't yet run, or within 0.8 eV where it has more such bonds than r²SCAN+rVV10's choice. That added three runs, at a charge of +1 and 0. For the charge of 0, a state with two more such bonds lies 0.27 eV below the first one that HSE06 ran, and takes its place. r²SCAN+rVV10 had put it about as low as its own choice.", "As the Fermi level rises through the gap, the defect's charge goes from +2 to +1, then 0. (+2/+1) lies 0.72 eV above the valence-band top and 0.34 eV below the conduction-band bottom. (+1/0) isn't settled, and came out 0.73 eV above the valence-band top and 0.33 eV below the conduction-band bottom. No negative state was found to be stable in the gap (though the crossing (0/−1) lies only 0.35 eV inside the conduction band).", "Counting from the valence-band top, the study from r²SCAN+rVV10's energies, in the same gap, has (+2/+1) at 0.60 eV; (+1/0) at 0.95 eV.", "At a charge of 0, one Te atom nearby moves 2.5 Å, into the empty site, and then has 4 S at 2.60 to 2.80 Å. At a charge of +1, with one unpaired electron and 80% of the atoms' spin on one Te and one S, one Te atom nearby moves 2.6 Å, into the empty site, and then has 5 S at 2.56 to 2.96 Å. At a charge of +2, one Te atom nearby moves 2.8 Å, into the empty site, and then has 5 S at 2.42 to 2.80 Å.", "At a charge of +4 at least one starting structure didn't settle, or rearranged the whole cell, and is left out. At a charge of −2 or above, the vacancy's holes can bond the anions around it in many ways. So further starting structures brought those anions together, or moved one towards the empty site. The most promising new structures, if any, were also relaxed in r²SCAN+rVV10, and count where it finds them clearly lower. A still lower one isn't ruled out.", "These further numbers aren't settled. Another state at a charge of 0 isn't counted, since a carrier is held only weakly or loosely, and a distortion that wasn't calculated might trap it. If it is counted, then by HSE06's own states, at +2, +1, 0, −1 and −2, the uncounted state at a charge of 0 misses being stable by 0.22 eV. The energy of so spread an electron depends on the cell. At its one k-point, the perfect crystal's lowest empty level lies 0.05 eV above the conduction-band bottom, and the electron gains up to 0.11 eV by exchange with itself.", "At a charge of 0, +1 and +2 it has in effect become Te on Sn's site beside a vacancy of Te. No barrier to that change was calculated, so a plain vacancy may persist, with other levels. Only the nearest neighbours are listed, so longer bonds may be left out.", "The remaining notes are on the crystal's structure and ground state.", "The crystal's relaxation moved far from the starting structure.", "The crystal's relaxation began in space group P-1 with 12 atoms in the primitive cell, and ended within 0.03 Å of the higher symmetry of space group C2/m."], "on_the_method": {"known_error": "This sort of defect wasn't checked systematically, but donors' levels deeper than 0.1 eV were 0.3 eV from measured ones on average, and anion vacancies' 0.5 eV."}}, "run_times": {"this_property": ["Our DFT code, r²SCAN single point (12 atoms, 36 k-points): 10 s on 4 vCPUs (AMD EPYC).", "Our DFT code, r²SCAN single point (12 atoms, 5×5×5 k-mesh): 8 s on 16 vCPUs (AMD EPYC).", "Our DFT code, r²SCAN single point with band energies, 2 runs (12 atoms, 80 k-points): 12 s (bands at 53 k-points) and 18 s (bands at 247 k-points) on 16 vCPUs (AMD EPYC).", "Our DFT code, r²SCAN single point with band energies (12 atoms, 4×4×4 k-mesh, bands at 4 k-points): 14 s on 4 vCPUs (AMD EPYC).", "Our DFT code, HSE06 single point with band energies (12 atoms, 4×4×4 k-mesh, bands at 4 k-points): 2.6 min on 32 vCPUs (Intel Xeon).", "Our DFT code, r²SCAN DFPT Γ-point phonons, permittivity and Born charges with their ground state (12 atoms, 80 k-points, further k-points of its own for the field's response): 73 s on 16 vCPUs (AMD EPYC).", "pydefect, finite-size charge corrections, 81 runs: 1 to 4 s each on 4 vCPUs, summing to 2.9 min.", "Its runs, timed or not, include those on the perfect crystal, and the semilocal search for the defect's structures."]}}